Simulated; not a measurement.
{"formula": "CsSr(N3)3", "space_group": "C2/c", "property": "electric field gradients and quadrupole couplings", "method": {"name": "r²SCAN", "program": "dft", "known_error": "In our tests on 74 crystals, 83 quadrupole couplings of various elements lay typically 10% from the measured ones, and within 25% four times in five, though small ones can be far off."}, "notes": ["The gradients are for atoms at rest. Vzz is the tensor's principal value of largest size. A coupling is the size of eQVzz/h, for the isotope's tabulated quadrupole moment Q (Stone, IAEA, INDC(NDS)-0833, 2021). A site's number counts its element's sites in the structure's order.", "The remaining notes are on the crystal's structure and ground state.", "r²SCAN makes azides too stable beside N₂. So an azide can seem stable though the real one would release energy by giving off N₂.", "The gap in r²SCAN is typically 20 to 30% too narrow, by our tests."], "values": {"sites": {"Cs": {"Vzz_1e21_V_per_m2": -6.19, "asymmetry": 0.44, "isotope": "133Cs", "quadrupole_coupling_size_MHz": 0.514, "highest_NQR_line_MHz": 0.108}, "Sr": {"Vzz_1e21_V_per_m2": -2.07, "asymmetry": 0.73, "isotope": "87Sr", "quadrupole_coupling_size_MHz": 15.3, "highest_NQR_line_MHz": 2.43}, "N1": {"Vzz_1e21_V_per_m2": -1.37, "asymmetry": 0.6, "Vzz_axis": "towards a neighbouring N", "isotope": "14N", "quadrupole_coupling_size_MHz": 0.677, "highest_NQR_line_MHz": 0.61}, "N2": {"Vzz_1e21_V_per_m2": 4.26, "asymmetry": 0.14, "Vzz_axis": "towards a neighbouring N", "isotope": "14N", "quadrupole_coupling_size_MHz": 2.11, "highest_NQR_line_MHz": 1.65}, "N3": {"Vzz_1e21_V_per_m2": 3.75, "asymmetry": 0.21, "Vzz_axis": "towards a neighbouring N", "isotope": "14N", "quadrupole_coupling_size_MHz": 1.85, "highest_NQR_line_MHz": 1.49}, "N4": {"Vzz_1e21_V_per_m2": -1.26, "asymmetry": 0.21, "Vzz_axis": "towards a neighbouring N", "isotope": "14N", "quadrupole_coupling_size_MHz": 0.622, "highest_NQR_line_MHz": 0.5}, "N5": {"Vzz_1e21_V_per_m2": 4.68, "asymmetry": 0.23, "Vzz_axis": "towards a neighbouring N", "isotope": "14N", "quadrupole_coupling_size_MHz": 2.31, "highest_NQR_line_MHz": 1.87}}}, "structure": {"cell": {"a": 9.162, "b": 10.19, "c": 9.04, "beta": 120.03}, "sites": [["Cs", "4e", 0, 0.2971, 0.25], ["Sr", "4e", 0, 0.7393, 0.25], ["N", "4a", 0, 0, 0], ["N", "8f", 0.0603, 0.1039, 0.5486], ["N", "8f", 0.1742, 0.4149, 0.6516], ["N", "8f", 0.1964, 0.4854, 0.102], ["N", "8f", 0.2181, 0.3842, 0.053]], "relaxed_in": "r²SCAN", "starting_structure": "a measured one from the Crystallography Open Database"}, "ground_state": {"method": "r²SCAN", "program": "dft", "energy_above_hull_meV_per_atom": 36, "magnetic_order": "none"}, "notes_on_the_results": {"notes": ["By Löwdin's projections, N2's p orbital along the axis of Vzz holds 1.17 electrons, and the two across it 1.33 each on average; N3's p orbital along the axis of Vzz holds 1.18 electrons, and the two across it 1.31 each on average; N5's p orbital along the axis of Vzz holds 1.16 electrons, and the two across it 1.34 each on average. These counts move charge from anions to cations, so they compare only between sites with like neighbours, and to about 0.03 electron. In our tests an imbalance of under 0.2 electron followed the gradient poorly."]}, "run_times": {"this_property": ["r²SCAN single point with electric field gradients (22 atoms, 128 k-points): 11 s on 16 vCPUs (AMD EPYC).", "r²SCAN single point (22 atoms, 128 k-points): 16 s on 16 vCPUs (AMD EPYC).", "Together these used 7.2 vCPU-minutes."]}}